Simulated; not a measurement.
{"formula": "Hg2TeO4", "space_group": "C2/c", "property": "electric field gradients and quadrupole couplings", "method": {"name": "r²SCAN+rVV10", "program": "dft", "known_error": "These runs use's own PAW data, which differ from the ground state's."}, "notes": ["The gradients are for atoms at rest. Vzz is the tensor's principal value of largest size. A coupling is the size of eQVzz/h, for the isotope's tabulated quadrupole moment Q (Stone, IAEA, INDC(NDS)-0833, 2021). A site's number counts its element's sites in the structure's order.", "Spin–orbit coupling is left out, which can move the gradients at and beside Hg and Te. In our tests it moved some heavy elements' by next to nothing, and Bi's in Bi₂Se₃ by over half.", "We haven't compared a gradient at Hg with measurement, so the known error doesn't cover it.", "The remaining notes are on the crystal's structure and ground state.", "The gap in r²SCAN+rVV10 is typically 20 to 30% too narrow, by our tests."], "caution": "Some of these results are doubtful; see the notes after them.", "structure": {"cell": {"a": 9.219, "b": 10.435, "c": 5.082, "beta": 108.74}, "sites": [["Hg", "8f", 0.1385, 0.1418, 0.2569], ["Te", "4e", 0, 0.5813, 0.25], ["O", "8f", 0.1205, 0.444, 0.1438], ["O", "8f", 0.1388, 0.2941, 0.7158]], "relaxed_in": "r²SCAN+rVV10", "starting_structure": "a calculated one, made by putting other elements into a structure from the Materials Project or the Crystallography Open Database and relaxing it with the learned potential PET-OMat"}, "values": {"sites": {"Hg": {"Vzz_1e21_V_per_m2": -60.3, "asymmetry": 0.05, "Vzz_axis": "towards a neighbouring O", "isotope": "201Hg", "quadrupole_coupling_size_MHz": 564, "highest_NQR_line_MHz": 282}, "Te": {"Vzz_1e21_V_per_m2": 7.92, "asymmetry": 0.78}, "O1": {"Vzz_1e21_V_per_m2": -10.6, "asymmetry": 0.93, "isotope": "17O", "quadrupole_coupling_size_MHz": 6.54, "highest_NQR_line_MHz": 1.75}, "O2": {"Vzz_1e21_V_per_m2": 12.1, "asymmetry": 0.73, "isotope": "17O", "quadrupole_coupling_size_MHz": 7.5, "highest_NQR_line_MHz": 2.08}}}, "ground_state": {"method": "r²SCAN+rVV10", "program": "dft", "energy_above_hull_meV_per_atom": 9, "magnetic_order": "none"}, "notes_on_the_results": {"notes": ["Among the atoms of Hg, Vzz lies along 2 different directions.", "Where the asymmetry is near 1, Vzz's sign and axis say little."]}, "run_times": {"this_property": ["r²SCAN+rVV10 single point with electric field gradients (14 atoms, 192 k-points): 24 s on 4 vCPUs (Intel Xeon)."]}}